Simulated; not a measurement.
{"formula": "Ag2Ga2Se3S", "space_group": "C2", "property": "surface energy and band edges", "of": {"face": "(1 1 0)", "terminations": ["Ag, with Se at 0.56 Å beneath it as cut", "Se, with Ga at 0.53 Å and Se at 1.27 Å beneath it as cut"]}, "method": {"name": "r²SCAN on a slab, with HSE06 for the band edges that are marked so", "program": "dft", "known_error": "In our tests on ten faces, ionisation energies were on average 0.4 eV off in HSE06 and 0.8 in r²SCAN, and up to 1.1 and 1.7 too low (MgO), and seven faces' affinities 0.3 and 0.4 eV off on average, and up to 0.9 and 1.2; the surface energy is untested."}, "notes": ["The cut breaks 8.2 Ag–Se (2.63 to 2.68 Å) and 2.7 Ga–Se (2.42 Å) bonds per nm², for the two new faces together.", "The slab's two sides differ, so its energy and stress are their means, and any pair of numbers is in the order of the terminations.", "The slab is bare and stoichiometric. A learned potential (PET-OMat) chose its cut and starting positions, from which r²SCAN relaxed it, with its middle held. A reconstruction may have been missed.", "The remaining notes are on the crystal's structure and ground state.", "r²SCAN puts Cu's and Ag's filled d levels too high, so such a compound's gap is typically 0.6 to 1.1 eV too narrow, and can close."], "caution": "Some of these results are doubtful; see the notes after them.", "structure": {"cell": {"a": 12.29, "b": 6.011, "c": 5.883, "beta": 118.43}, "sites": [["Ag", "4c", 0.1139, 0, 0.8276], ["Ga", "4c", 0.1246, 0.4961, 0.3764], ["Se", "2a", 0, 0.7206, 0], ["Se", "4c", 0.2429, 0.2359, 0.2699], ["S", "2b", 0, 0.3002, 0.5]], "relaxed_in": "r²SCAN", "starting_structure": "a calculated one from the Materials Project", "slab": {"atoms": 32, "thickness_A": 21.0, "surface_cell": {"a": 5.88, "b": 6.84, "gamma": 115.3}}}, "values": {"mean_surface_energy_J_per_m2": 0.37, "ionisation_energy_eV": [5.56, 5.8], "electron_affinity_eV": [4.49, 4.73], "ionisation_energy_hse06_eV": [5.94, 6.18], "electron_affinity_hse06_eV": [4.29, 4.53], "mean_tensile_surface_stress_averaged_over_directions_N_per_m": 0.0, "outer_atoms_move_out_from_slab_middle_A": [{"Ag": -0.89}, {"Se": -0.11}]}, "ground_state": {"method": "r²SCAN", "program": "dft", "energy_above_hull_meV_per_atom": 2, "magnetic_order": "none"}, "notes_on_the_results": {"notes": ["Relaxing moves Ag atoms by up to 1.2 Å, so the values are of a face that has rearranged, and may no longer end as it was cut.", "Another cut of this face gives 0.39 J/m², as the mean of its two sides."]}, "run_times": {"this_property": ["The learned potential PET-OMat, first guess at the structure, which DFT may not use (8 atoms): 14 s on 4 vCPUs (AMD EPYC).", "The learned potential PET-OMat, screening and relaxations of candidate slabs, 3 runs (at most 128 atoms): from 44 s (1 face) to 6.5 min (15 faces) on 16 vCPUs (AMD EPYC), summing to 8.1 min.", "r²SCAN single point, 12 runs (12 k-points, cell with vacuum): from 18 s (24 atoms) to 29 s (32 atoms) on 16 vCPUs (AMD EPYC), summing to 4.5 min.", "r²SCAN single point, 7 runs: from 13 s (8 atoms, 60 k-points) to 38 s (24 atoms, 6 k-points, cell with vacuum) on 4 vCPUs (AMD EPYC), summing to 2.7 min.", "r²SCAN relaxation in a fixed cell, 8 runs (9 k-points, cell with vacuum): from 26 s (32 atoms, 6 steps) to 49 s (32 atoms, 5 steps) on 16 vCPUs (AMD EPYC), summing to 4.5 min.", "r²SCAN single point with band energies, 4 runs (32 atoms, 12 k-points, cell with vacuum): from 57 s to 77 s (both of those: bands at 29 k-points) on 16 vCPUs (AMD EPYC), summing to 4.1 min.", "r²SCAN single point with band energies, 2 runs (8 atoms, bands at 1 k-point): 10 s (42 k-points) and 11 s (75 k-points) on 4 vCPUs (AMD EPYC).", "HSE06 single point with band energies (8 atoms, 75 k-points, bands at 1 k-point): 34 s on 16 vCPUs (AMD EPYC).", "HSE06 single point, 4 runs (24 atoms, cell with vacuum): from 5.2 min (4 k-points) to 7.1 min (6 k-points) on 16 vCPUs (AMD EPYC), summing to 25 min.", "Together these used 13 vCPU-hours.", "These runs were for 4 cuts of its faces together."]}}